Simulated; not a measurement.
{"formula": "SrTaF7", "space_group": "P2_1/m", "property": "Seebeck coefficient against doping and temperature", "of": {"carriers": "holes"}, "method": {"name": "Boltzmann equation at a constant relaxation time, on HSE06's bands with spin–orbit coupling, as our own script fitted them to its levels and r²SCAN's", "program": "The DFT code and BoltzTraP2 26.3.1"}, "notes": ["BoltzTraP2 interpolated the bands from 58 k-points that symmetry leaves distinct, and misses further points near the edges by about 1 meV.", "Each mass is that of one parabolic band with as many holes and the same conductivity or Seebeck coefficient.", "The values without an axis are for grains of all orientations side by side. In so low a symmetry the axes are the conductivity's principal ones, which are found anew at each doping and temperature.", "While one sign of carrier conducts, the coefficient depends on how the relaxation time changes with energy, and not on its length. The second set of values has scattering in proportion to the density of states, which in doped crystals missed measurements by more, nearly always falling short, and sometimes had the wrong sign.", "Doping only moves the Fermi level in the static crystal's bands, which is crude at 10²¹ per cm³. Phonon drag and polarons are left out, and whether the crystal can be so doped or so heated isn't calculated.", "The remaining notes are on the crystal's structure and ground state.", "The gap of a halide in r²SCAN is typically 25 to 35% too narrow, by our tests."], "caution": "Some of these results are doubtful; see the notes after them.", "values": {"net_doping_per_cm3": [1e+18, 1e+19, 1e+20, 1e+21], "seebeck_coefficient_microvolt_per_K": {"300 K": [701, 503, 308, 142], "600 K": [809, 611, 414, 224], "900 K": [857, 659, 461, 265]}, "seebeck_coefficient_with_scattering_by_density_of_states_microvolt_per_K": {"300 K": [625, 427, 232, 61], "600 K": [730, 532, 335, 147], "900 K": [793, 595, 397, 203]}, "seebeck_coefficient_by_axis_microvolt_per_K": {"best conducting": {"300 K": [697, 499, 304, 135], "600 K": [794, 596, 398, 207], "900 K": [841, 642, 444, 248]}, "second": {"300 K": [700, 502, 309, 173], "600 K": [852, 654, 457, 266], "900 K": [887, 689, 491, 293]}, "third": {"300 K": [715, 517, 320, 121], "600 K": [782, 584, 386, 196], "900 K": [841, 642, 444, 251]}}, "conductivity_over_relaxation_time_1e18_per_ohm_m_s": {"300 K": [0.0052, 0.051, 0.5, 4.1], "600 K": [0.0032, 0.032, 0.32, 2.9], "900 K": [0.0023, 0.023, 0.22, 2.1]}, "conductivity_over_relaxation_time_by_axis_1e18_per_ohm_m_s": {"best conducting": {"300 K": [0.0092, 0.091, 0.89, 7.2], "600 K": [0.0053, 0.053, 0.52, 4.7], "900 K": [0.0034, 0.034, 0.34, 3.2]}, "second": {"300 K": [0.0036, 0.036, 0.35, 3.0], "600 K": [0.0028, 0.028, 0.28, 2.8], "900 K": [0.0024, 0.024, 0.24, 2.3]}, "third": {"300 K": [0.0027, 0.027, 0.26, 2.1], "600 K": [0.0015, 0.015, 0.15, 1.3], "900 K": [0.00096, 0.0096, 0.095, 0.87]}}, "fermi_level_below_the_valence_band_top_eV": {"300 K": [-0.15, -0.09, -0.03, 0.05], "600 K": [-0.37, -0.25, -0.13, 0.0], "900 K": [-0.62, -0.44, -0.26, -0.08]}, "conductivity_mass_in_electron_masses": {"300 K": [5.5, 5.5, 5.6, 6.9], "600 K": [8.8, 8.8, 8.9, 9.7], "900 K": [12, 12, 13, 13]}, "seebeck_mass_in_electron_masses": {"300 K": [5.0, 5.0, 5.0, 5.6], "600 K": [5.8, 5.8, 5.8, 5.9], "900 K": [5.6, 5.6, 5.6, 5.5]}, "highest_power_factor_over_relaxation_time_1e10_W_per_m_K2_s": {"300 K": 8.2, "600 K": 15, "900 K": 15}, "doping_at_that_power_factor_per_cm3": {"300 K": 1e+21, "600 K": 1e+21, "900 K": 1e+21}, "seebeck_coefficient_at_that_power_factor_microvolt_per_K": {"300 K": 142, "600 K": 224, "900 K": 265}, "gap_of_these_bands_eV": 7.87}, "structure": {"cell": {"a": 4.875, "b": 7.218, "c": 6.718, "beta": 94.29}, "sites": [["Sr", "2e", 0.031, 0.25, 0.3169], ["Ta", "2e", 0.4644, 0.25, 0.7817], ["F", "2e", 0.1671, 0.25, 0.9542], ["F", "2e", 0.5837, 0.25, 0.5053], ["F", "2e", 0.649, 0.25, 0.0514], ["F", "4f", 0.1923, 0.0758, 0.6412], ["F", "4f", 0.3239, 0.5264, 0.2155]], "relaxed_in": "r²SCAN", "starting_structure": "a calculated one from the Materials Project"}, "ground_state": {"method": "r²SCAN", "program": "dft", "energy_above_hull_meV_per_atom": 0, "magnetic_order": "none"}, "notes_on_the_results": {"notes": ["The holes are so heavy that they may hop rather than move in bands, which the calculation assumes.", "The bands are r²SCAN's, corrected by a fit to HSE06's own levels at 39 k-points. Near the edges the fit misses a point that is left out of it by about 3 meV, on average.", "The bands have a gap of 7.87 eV, against a gap of 6.28 eV in r²SCAN with spin–orbit coupling.", "Within 0.3 eV of their top, the valence bands have maxima at Γ (one valley), at Γ (one valley, 0.11 eV lower), at a point near k = (0, 0.25, 0) (2 valleys, 0.18 eV lower) and at the zone-boundary point k = (0, 0, 0.5) (one valley, 0.22 eV lower). Here k is in the reciprocal axes of the conventional cell. Valleys with a barrier of under 15 meV between them count as one.", "The highest power factor is sought among the dopings of 10¹⁷ to 10²¹ per cm³ that give the coefficient the carriers' own sign, and leave the Fermi level within 0.5 eV of the gap. At 300, 600 and 900 K it is still rising at one of those limits."], "on_the_method": {"known_error": "In our only tests with gaps over 1 eV in r²SCAN, on three oxides and TiCoSb, whose gaps reach 2.2 eV, it fell short of all 14 measured coefficients, typically by a third."}}, "run_times": {"this_property": ["r²SCAN+SOC single point with band energies, 3 runs (18 atoms, 40 k-points): from 13 s (bands at 9 k-points) to 28 s (bands at 58 k-points) on 16 vCPUs (AMD EPYC), summing to 60 s.", "Gaussian-process model of a hybrid's correction to the bands, 3 runs: 1 to 2 s each on 4 vCPUs (AMD EPYC), summing to 5 s.", "HSE06+SOC single point with band energies, 2 runs (18 atoms, 20 k-points, light settings): 2.1 min (bands at 12 k-points) and 2.4 min (bands at 18 k-points) on 16 vCPUs (AMD EPYC).", "BoltzTraP2, band interpolation and Boltzmann transport (18 atoms, 20 bands, 58 irreducible k-points): 4 s on 4 vCPUs (AMD EPYC).", "BoltzTraP2, band interpolation and search for valleys (18 atoms, 20 bands, 58 irreducible k-points): 2 s on 4 vCPUs (AMD EPYC).", "Together these used 89 vCPU-minutes."]}}